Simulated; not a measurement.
{"formula": "Ca12Cu6Ga", "space_group": "Im-3", "property": "electric field gradients and quadrupole couplings", "method": {"name": "r²SCAN", "program": "dft", "known_error": "In our tests on 74 crystals, 83 quadrupole couplings of various elements lay typically 10% from the measured ones, and within 25% four times in five, though small ones can be far off."}, "notes": ["The gradients are for atoms at rest. Vzz is the tensor's principal value of largest size. A coupling is the size of eQVzz/h, for the isotope's tabulated quadrupole moment Q (Stone, IAEA, INDC(NDS)-0833, 2021)."], "caution": "Some of these results are doubtful; see the notes after them.", "structure": {"cell": {"a": 10.212}, "sites": [["Ca", "24g", 0, 0.1827, 0.2965], ["Cu", "12e", 0.1161, 0, 0.5], ["Ga", "2a", 0, 0, 0]], "relaxed_in": "r²SCAN", "starting_structure": "a calculated one from the Alexandria database"}, "values": {"sites": {"Ca": {"Vzz_1e21_V_per_m2": 1.42, "asymmetry": 0.29, "isotope": "43Ca", "quadrupole_coupling_size_MHz": 1.4, "highest_NQR_line_MHz": 0.298}, "Cu": {"Vzz_1e21_V_per_m2": 3.24, "asymmetry": 0.03, "Vzz_axis": "along ⟨100⟩", "isotope": "63Cu", "quadrupole_coupling_size_MHz": 17.2, "highest_NQR_line_MHz": 8.61}, "Ga": {"Vzz_1e21_V_per_m2": 0.0}}}, "ground_state": {"method": "r²SCAN", "program": "dft", "energy_above_hull_meV_per_atom": 60, "magnetic_order": "none"}, "notes_on_the_results": {"notes": ["Among the atoms of Cu, Vzz lies along 3 different directions.", "By Löwdin's projections, Cu's d orbitals hold 9.78 electrons, and dxy + dx²−y² − (dxz + dyz)/2 − dz² is 0.00, with z along the axis of Vzz. These counts move charge from anions to cations, so they compare only between sites with like neighbours, and to about 0.03 electron. A positive imbalance makes Vzz more positive, but uneven p orbitals, which aren't counted, often outweigh it.", "At Ca, a coarser mesh of k-points may change the gradient by up to a quarter, or by 0.04 × 10²¹ V/m² where it is small."]}, "run_times": {"this_property": ["r²SCAN single point with electric field gradients, 2 runs (19 atoms): 13 s (8×8×8 k-mesh) and 16 s (6×6×6 k-mesh) on 16 vCPUs.", "r²SCAN single point (19 atoms, 6×6×6 k-mesh): 16 s on 16 vCPUs (Intel Xeon).", "Together these used 12 vCPU-minutes."]}}